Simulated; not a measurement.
{"subject": "A step of wet etching: the Si–H bond of Si(OSiH₃)₂(SiH₃)–H, attacked in water by OH⁻ with N(CH₃)₄⁺, with 3 further water molecules", "context": "The cluster is a free molecule that stands for one site of silicon's native oxide, with no lattice to hold it. The etchant is met in concentrated TMAH. Clusters and etchants are crossed systematically, so this needn't be a workable etch, and one step's rate isn't a film's etch rate.", "cluster_smiles": "[SiH3]O[Si:1]([SiH3])(O[SiH3])[H:2]", "etchant_smiles": "[OH-:3].C[N+](C)(C)C", "numbered_atoms": "1 is the centre, 2 leaves it, and 3 or an atom like it attacks. Protons on N, O, S and halogens are free to move, so the names are of the starting forms.", "total_charge": 0, "method": {"search": "A learned potential (OrbMol-v2), with a correction for the solvent that we fitted to DFT, searched at random for the complexes, intermediates and saddles, with protons passing directly or by way of the other molecules. It kept only paths on which the named etchant breaks the named bond, though a water may bind the centre too, and which leave the cluster's other bonds whole. So an attack by another of the molecules, on another bond or on a capping group may be faster. Most of that search ran on a quicker network that we taught to copy the potential, which then refined the lowest. All structures are closed shells, so no path by way of radicals, or of the solid's own electrons and holes, was searched.", "structures_and_vibrations": "B3LYP-D4 in PySCF, in a C-PCM continuum of water with SMD's radii (but at least 2 Å for metals), then converged the lowest candidates, followed each saddle downhill to both its ends by relaxations in short steps, and gave the vibrations, by differences of its forces. Its basis is def2-SVP on H to F, and def2-TZVP on heavier atoms without the main groups' f functions, with diffuse functions on N, chalcogens and halogens. Every structure, vibration and energy here is from DFT or beyond. ", "energies": "Final energies are single points by PySCF, in the def2-TZVPD basis with density fitting, in SMD's continuum of water at 25 °C, with SMD18's radii for Br and I and at least 2 Å for each metal. Elements past Kr have def2's scalar-relativistic core potentials, and there is no other relativity, no spin–orbit coupling and no counterpoise correction. The second continuum is C-PCM, with 1.2 times the van der Waals radii (1.32 Å for H, and at least 2.4 Å for metals) and no surface tensions. The values in a vacuum are on the same structures. There most ions with two or more negative charges don't bind their last electrons, which only the basis holds in. CCSD(T) is a composite estimate of its basis limit in a vacuum, with ωB97M-V's solvation energy added: Hartree–Fock in quadruple zeta, MP2's correlation extrapolated from triple and quadruple zeta (both by PySCF), and Psi4's DLPNO-CCSD(T) less its local MP2 in triple zeta, with its normal cut-offs, but for a tight one on pairs and looser ones on triples. The bases are jun-cc-pV(n+d)Z for H, B to F and Al to Cl, cc-pwCVnZ for the d block, and aug-cc-pwCVnZ less its highest diffuse shell for the heavier p block, with core potentials from Cu on. The d block's outer cores and the heavier p block's d shells are correlated, and other cores are frozen. On 14 small reactions of ours, the local approximation was 0.014 eV (0.6% of their mean size) from canonical CCSD(T) on average, and at most 0.04 eV (3%), and bound every complex a little too weakly.", "charges_and_bond_orders": "Charges, Wiberg's bond orders (both in intrinsic atomic orbitals) and frontier levels are ωB97M-V's in SMD. Atoms are numbered by their lines in that point's own structure, and angles are in degrees.", "free_energies": "A free energy adds to each method's energy the zero-point and thermal terms of a rigid rotor and harmonic oscillator, with Grimme's free-rotor entropy for soft modes, at 1 mol/L. Each state is the lowest arrangement that was found for it, with no symmetry number or entropy of conformers, so values are for one bond. Changes of conformer and of hydrogen bonds, the moves of protons away from an intermediate's centre or within the reactants' and products' complexes, and a metal's uptake of water are all taken to be fast.", "barriers_and_rates": "The barrier is the largest rise in free energy along the path, from the separate reactants, their complex, or any intermediate that is reached before that rise's top. B3LYP-D4, with estimated thermal terms, judges which minima off the path are so reached. But where such a minimum seemed deep enough to raise the barrier, and its way in lay within about 30 kJ/mol of that top, ωB97M-V at 25 °C settles it for all methods. Every method's barrier is along the path that is lowest by ωB97M-V, which needn't be its own lowest. Rates are Eyring's, with no tunnelling or recrossing. The continuum is that of pure water at 25 °C at every temperature, which is a rough stand-in for a hot or concentrated bath, and its own entropy is counted in the energy. Bringing molecules together costs a gas's entropy here, so a barrier from the separate reactants probably grows too fast with temperature, by roughly 15 kJ/mol in 100 K, and these rates give no reliable activation energy."}, "known_errors": "These calculations missed their check against measurements, in every method. On 31 measured rates of molecules in water, ωB97M-V's barriers are 13 kJ/mol (17%) off on average, which is over a hundredfold in rate. It orders 49 of 53 clearly different pairs of molecules' rates rightly, but its differences are about as far off as the measured ones are large. Against 19 etch rates of Si, Ge and their compounds, each taken as one site's barrier, it's 27 kJ/mol (30%) off, and orders only 16 of 21 clear pairs rightly, so it doesn't predict selectivities. Its 22 activation energies are 30 kJ/mol (51%) too low on average. No molecule tested an oxidation, fluoride's attack on Si, or any bond of Si or Ge but Si–O, and nothing tested HfO₂, ZrO₂, a low-k film or any III–V compound but AlN. For Si–Si and Si–H bonds, ωB97M-V's barriers are 4 kJ/mol (5%) off on average against five etch rates of silicon, in baths with no oxidant. Water's own path also runs in such a bath, so a barrier above water's doesn't mean that this etchant slows the step. In our own tests, three new searches in place of the one, with an earlier and less thorough way of following them up, moved 102 barriers by 4 kJ/mol (6%) on average, 13 of them by over 10, and by at most 26. Converging and vibrating the structures again in a triple-zeta basis on every atom moved 21 smaller cases' barriers by 1.2 kJ/mol (1.4%) on average, and by at most 4. The forces leave out the grid's response. Adding it, on a finer grid, moved 34 structures' free energies by 0.3 kJ/mol on average (0.4% of a typical barrier), and by at most 3.", "separate_reactants": {"about": "The zero of every level is the cluster alone at 1 mol/L, and the etchant together with its waters at 1 mol/L, each in the continuum. That leaves out the coming together of C₄H₁₂N⁺ and OH⁻ from a dilute bath, whose free energy is +6 kJ/mol by ωB97M-V at 1 mol/L, from three waters round each.", "cluster": {"centre": "Si3", "centre's_charge": 1.24, "centre's_neighbours": [{"atoms": "Si3–H10", "group": "H, which leaves", "length_ang": 1.479, "bond_order": 0.88, "charge": -0.18}, {"atoms": "Si3–O2", "group": "O(Si)", "length_ang": 1.641, "bond_order": 0.73, "charge": -1.01, "hydrogen_bonds_accepted": 0, "angle_from_the_leaving_atom": 107}, {"atoms": "Si3–Si4", "group": "SiH₃", "length_ang": 2.351, "bond_order": 0.93, "charge": 0.31, "angle_from_the_leaving_atom": 114}, {"atoms": "Si3–O5", "group": "O(Si)", "length_ang": 1.641, "bond_order": 0.73, "charge": -1.01, "hydrogen_bonds_accepted": 0, "angle_from_the_leaving_atom": 107}], "highest_filled_eV": -9.711, "lowest_empty_eV": 0.897}, "etchant_with_its_waters": {"molecules": "C₄H₁₂N⁺ + OH⁻ + 3 H₂O", "highest_filled_eV": -9.823}}, "mechanism": "associative: the centre takes a new group, and the bond breaks afterwards", "lowest_path_found": [{"point": "the reactants' complex", "molecules": "Si₄H₁₀O₂ + C₄H₁₂N⁺ + OH⁻ + 3 H₂O", "free_energy_at_25_C_kJ_per_mol": {"ωB97M-V": 23.1, "PBE0-D3(BJ)": 26.8, "r²SCAN-D4": 26.0, "LC-ωPBE-D3(BJ)": 24.9, "ωB97M-V in C-PCM": 25.6}, "energy_without_thermal_terms_by_ωB97M-V_kJ_per_mol": -38.8, "centre": "Si3", "centre's_charge": 1.21, "centre's_neighbours": [{"atoms": "Si3–H7", "group": "H, which leaves", "length_ang": 1.475, "bond_order": 0.87, "charge": -0.19}, {"atoms": "Si3–O2", "group": "O(Si)", "length_ang": 1.655, "bond_order": 0.7, "charge": -1.01, "hydrogen_bonds_accepted": 0, "angle_from_the_leaving_atom": 104}, {"atoms": "Si3–Si4", "group": "SiH₃", "length_ang": 2.342, "bond_order": 0.93, "charge": 0.34, "angle_from_the_leaving_atom": 116}, {"atoms": "Si3–O5", "group": "O(Si)", "length_ang": 1.646, "bond_order": 0.71, "charge": -1.01, "hydrogen_bonds_accepted": 0, "angle_from_the_leaving_atom": 111}]}, {"point": "saddle 1", "what": "Between the two ends of its descents, Si3–O15 forms and H42 moves from O15 to O14.", "unstable_mode_per_cm": "742i", "that_mode_mostly_changes": ["O14–H42", "O15–H42"], "free_energy_at_25_C_kJ_per_mol": {"ωB97M-V": 32.3, "PBE0-D3(BJ)": 35.0, "r²SCAN-D4": 30.5, "LC-ωPBE-D3(BJ)": 34.2, "ωB97M-V in C-PCM": 27.0}, "energy_without_thermal_terms_by_ωB97M-V_kJ_per_mol": -29.4, "centre": "Si3", "centre's_charge": 1.2, "centre's_neighbours": [{"atoms": "Si3–H7", "group": "H, which leaves", "length_ang": 1.477, "bond_order": 0.87, "charge": -0.19}, {"atoms": "Si3–O2", "group": "O(Si)", "length_ang": 1.668, "bond_order": 0.68, "charge": -1.02, "hydrogen_bonds_accepted": 0, "angle_from_the_leaving_atom": 104}, {"atoms": "Si3–Si4", "group": "SiH₃", "length_ang": 2.336, "bond_order": 0.94, "charge": 0.33, "angle_from_the_leaving_atom": 117}, {"atoms": "Si3–O5", "group": "O(Si)", "length_ang": 1.651, "bond_order": 0.71, "charge": -1.01, "hydrogen_bonds_accepted": 0, "angle_from_the_leaving_atom": 112}, {"atoms": "Si3–O15", "group": "OH₂", "length_ang": 2.645, "bond_order": 0.1, "charge": -0.83, "hydrogen_bonds_accepted": 1, "angle_from_the_leaving_atom": 71}], "other_changing_bonds": [{"atoms": "O14–H42", "length_ang": 1.25, "bond_order": 0.4}, {"atoms": "O15–H42", "length_ang": 1.18, "bond_order": 0.46}]}, {"point": "intermediate 1", "what": "an adduct", "molecules": "Si₄H₁₁O₃⁻ + C₄H₁₂N⁺ + 3 H₂O", "free_energy_at_25_C_kJ_per_mol": {"ωB97M-V": -13.9, "PBE0-D3(BJ)": -6.8, "r²SCAN-D4": -6.7, "LC-ωPBE-D3(BJ)": -10.1, "ωB97M-V in C-PCM": -17.0}, "energy_without_thermal_terms_by_ωB97M-V_kJ_per_mol": -88.5, "centre": "Si3", "centre's_charge": 1.21, "centre's_neighbours": [{"atoms": "Si3–H7", "group": "H, which leaves", "length_ang": 1.495, "bond_order": 0.82, "charge": -0.23}, {"atoms": "Si3–O2", "group": "O(Si)", "length_ang": 1.855, "bond_order": 0.46, "charge": -1.02, "hydrogen_bonds_accepted": 1, "angle_from_the_leaving_atom": 90}, {"atoms": "Si3–Si4", "group": "SiH₃", "length_ang": 2.354, "bond_order": 0.9, "charge": 0.28, "angle_from_the_leaving_atom": 122}, {"atoms": "Si3–O5", "group": "O(Si)", "length_ang": 1.801, "bond_order": 0.51, "charge": -1.01, "hydrogen_bonds_accepted": 1, "angle_from_the_leaving_atom": 91}, {"atoms": "Si3–O14", "group": "OH", "length_ang": 1.703, "bond_order": 0.68, "charge": -0.87, "hydrogen_bonds_accepted": 1, "angle_from_the_leaving_atom": 118}]}, {"point": "saddle 2", "what": "Between the two ends of its descents, Si3–H7 breaks.", "unstable_mode_per_cm": "71i", "that_mode_mostly_changes": ["Si3–H7"], "free_energy_at_25_C_kJ_per_mol": {"ωB97M-V": 14.4, "PBE0-D3(BJ)": 13.5, "r²SCAN-D4": 11.4, "LC-ωPBE-D3(BJ)": 17.3, "ωB97M-V in C-PCM": 13.7}, "energy_without_thermal_terms_by_ωB97M-V_kJ_per_mol": -51.9, "centre": "Si3", "centre's_charge": 1.45, "centre's_neighbours": [{"atoms": "Si3–H7", "group": "H, which leaves", "length_ang": 2.333, "bond_order": 0.15, "charge": -0.43}, {"atoms": "Si3–O2", "group": "O(Si)", "length_ang": 1.668, "bond_order": 0.66, "charge": -1.02, "hydrogen_bonds_accepted": 0, "angle_from_the_leaving_atom": 175}, {"atoms": "Si3–Si4", "group": "SiH₃", "length_ang": 2.316, "bond_order": 0.91, "charge": 0.31, "angle_from_the_leaving_atom": 68}, {"atoms": "Si3–O5", "group": "O(Si)", "length_ang": 1.654, "bond_order": 0.69, "charge": -1.01, "hydrogen_bonds_accepted": 0, "angle_from_the_leaving_atom": 79}, {"atoms": "Si3–O8", "group": "OH", "length_ang": 1.654, "bond_order": 0.73, "charge": -0.88, "hydrogen_bonds_accepted": 1, "angle_from_the_leaving_atom": 85}]}, {"point": "intermediate 2", "what": "an intermediate with the bond broken and a new group on the centre", "molecules": "Si₄H₁₀O₃ + C₄H₁₂N⁺ + H⁻ + 3 H₂O", "free_energy_at_25_C_kJ_per_mol": {"ωB97M-V": 3.5, "PBE0-D3(BJ)": 0.5, "r²SCAN-D4": -5.2, "LC-ωPBE-D3(BJ)": 7.4, "ωB97M-V in C-PCM": 0.1}, "energy_without_thermal_terms_by_ωB97M-V_kJ_per_mol": -53.1, "centre": "Si3", "centre's_charge": 1.53, "centre's_neighbours": [{"atoms": "Si3–H7", "group": "H, which leaves", "length_ang": 3.448, "bond_order": 0, "charge": -0.5}, {"atoms": "Si3–O2", "group": "O(Si)", "length_ang": 1.638, "bond_order": 0.7, "charge": -1.01, "hydrogen_bonds_accepted": 0, "angle_from_the_leaving_atom": 81}, {"atoms": "Si3–Si4", "group": "SiH₃", "length_ang": 2.341, "bond_order": 0.89, "charge": 0.29, "angle_from_the_leaving_atom": 107}, {"atoms": "Si3–O5", "group": "O(Si)", "length_ang": 1.64, "bond_order": 0.71, "charge": -1.01, "hydrogen_bonds_accepted": 0, "angle_from_the_leaving_atom": 137}, {"atoms": "Si3–O8", "group": "OH", "length_ang": 1.623, "bond_order": 0.81, "charge": -0.95, "hydrogen_bonds_accepted": 0, "angle_from_the_leaving_atom": 36}]}, {"point": "saddle 3", "what": "Between the two ends of its descents, H26 moves from O8 to H7.", "unstable_mode_per_cm": "775i", "that_mode_mostly_changes": ["H7–H26", "O8–H26"], "free_energy_at_25_C_kJ_per_mol": {"ωB97M-V": 1.4, "PBE0-D3(BJ)": -1.0, "r²SCAN-D4": -10.0, "LC-ωPBE-D3(BJ)": 7.5, "ωB97M-V in C-PCM": -4.3}, "energy_without_thermal_terms_by_ωB97M-V_kJ_per_mol": -53.5, "note": "By ωB97M-V, with the thermal terms, it lies under a neighbouring minimum, and so is no barrier from that side.", "centre": "Si3", "centre's_charge": 1.51, "centre's_neighbours": [{"atoms": "Si3–H7", "group": "H, which leaves", "length_ang": 3.42, "bond_order": 0, "charge": -0.46}, {"atoms": "Si3–O2", "group": "O(Si)", "length_ang": 1.662, "bond_order": 0.67, "charge": -1.01, "hydrogen_bonds_accepted": 1, "angle_from_the_leaving_atom": 88}, {"atoms": "Si3–Si4", "group": "SiH₃", "length_ang": 2.338, "bond_order": 0.89, "charge": 0.3, "angle_from_the_leaving_atom": 99}, {"atoms": "Si3–O5", "group": "O(Si)", "length_ang": 1.642, "bond_order": 0.71, "charge": -1.01, "hydrogen_bonds_accepted": 0, "angle_from_the_leaving_atom": 143}, {"atoms": "Si3–O8", "group": "OH", "length_ang": 1.611, "bond_order": 0.86, "charge": -0.98, "hydrogen_bonds_accepted": 0, "angle_from_the_leaving_atom": 34}], "other_changing_bonds": [{"atoms": "H7–H26", "length_ang": 1.138, "bond_order": 0.37}, {"atoms": "O8–H26", "length_ang": 1.127, "bond_order": 0.49}]}, {"point": "the products' complex", "molecules": "Si₄H₉O₃⁻ + C₄H₁₂N⁺ + H₂ + 3 H₂O", "free_energy_at_25_C_kJ_per_mol": {"ωB97M-V": -111.8, "PBE0-D3(BJ)": -103.2, "r²SCAN-D4": -114.8, "LC-ωPBE-D3(BJ)": -105.8, "ωB97M-V in C-PCM": -119.6}, "energy_without_thermal_terms_by_ωB97M-V_kJ_per_mol": -157.1, "centre": "Si3", "centre's_charge": 1.5, "centre's_neighbours": [{"atoms": "Si3–H7", "group": "H₂, which leaves", "length_ang": 4.603, "bond_order": 0, "charge": 0.0}, {"atoms": "Si3–O2", "group": "O(Si)", "length_ang": 1.659, "bond_order": 0.67, "charge": -1.02, "hydrogen_bonds_accepted": 0}, {"atoms": "Si3–Si4", "group": "SiH₃", "length_ang": 2.348, "bond_order": 0.87, "charge": 0.26}, {"atoms": "Si3–O5", "group": "O(Si)", "length_ang": 1.66, "bond_order": 0.66, "charge": -1.02, "hydrogen_bonds_accepted": 0}, {"atoms": "Si3–O8", "group": "O", "length_ang": 1.583, "bond_order": 0.99, "charge": -1.06, "hydrogen_bonds_accepted": 2}], "imaginary_modes_counted_as_real_per_cm": ["23i"]}], "barrier": {"at_25_C_kJ_per_mol": {"ωB97M-V": 32.3, "PBE0-D3(BJ)": 35.0, "r²SCAN-D4": 30.5, "LC-ωPBE-D3(BJ)": 34.2, "ωB97M-V in C-PCM": 30.7}, "range_over_the_methods_kJ_per_mol": 4.5, "that_range_as_percent_of_ωB97M-V's_barrier": 14, "by_ωB97M-V_it_runs": "from the separate reactants to saddle 1", "its_parts_by_ωB97M-V_kJ_per_mol": {"energy_in_a_vacuum": -22.7, "the_continuum": -6.8, "zero_point_energy": 2.4, "thermal_enthalpy": -1.9, "minus_T_times_entropy": 61.2}, "the_same_rise_by_the_structures'_B3LYP-D4_kJ_per_mol": 36.5}, "rates": [{"celsius": 25, "barrier_by_ωB97M-V_kJ_per_mol": 32.3, "log10_of_the_rate_per_second_with_1_mol_per_L_of_etchant_with_its_parts_together": {"ωB97M-V": 7.1, "PBE0-D3(BJ)": 6.7, "r²SCAN-D4": 7.5, "LC-ωPBE-D3(BJ)": 6.8, "ωB97M-V in C-PCM": 7.4}}, {"celsius": 80, "barrier_by_ωB97M-V_kJ_per_mol": 43.5, "log10_of_the_rate_per_second_with_1_mol_per_L_of_etchant_with_its_parts_together": {"ωB97M-V": 6.4, "PBE0-D3(BJ)": 6.1, "r²SCAN-D4": 6.7, "LC-ωPBE-D3(BJ)": 6.2, "ωB97M-V in C-PCM": 7.2}}], "another_path": {"mechanism": "associative: the centre takes a new group, and the bond breaks afterwards", "points": ["the reactants' complex", "saddle 1", "intermediate 1", {"point": "saddle 4", "what": "Between the two ends of its descents, Si3–H7 breaks, H40 moves from O14 to O15 and H41 moves from O15 to H7.", "unstable_mode_per_cm": "206i", "that_mode_mostly_changes": ["Si3–H7"], "free_energy_at_25_C_kJ_per_mol": {"ωB97M-V": 20.1, "PBE0-D3(BJ)": 19.9, "r²SCAN-D4": 16.8, "LC-ωPBE-D3(BJ)": 25.2, "ωB97M-V in C-PCM": 11.0}, "energy_without_thermal_terms_by_ωB97M-V_kJ_per_mol": -49.0, "centre": "Si3", "centre's_charge": 1.44, "centre's_neighbours": [{"atoms": "Si3–H7", "group": "H, which leaves", "length_ang": 2.377, "bond_order": 0.14, "charge": -0.46}, {"atoms": "Si3–O2", "group": "O(Si)", "length_ang": 1.652, "bond_order": 0.69, "charge": -1.01, "hydrogen_bonds_accepted": 0, "angle_from_the_leaving_atom": 79}, {"atoms": "Si3–Si4", "group": "SiH₃", "length_ang": 2.316, "bond_order": 0.92, "charge": 0.31, "angle_from_the_leaving_atom": 67}, {"atoms": "Si3–O5", "group": "O(Si)", "length_ang": 1.664, "bond_order": 0.67, "charge": -1.02, "hydrogen_bonds_accepted": 0, "angle_from_the_leaving_atom": 173}, {"atoms": "Si3–O14", "group": "OH", "length_ang": 1.658, "bond_order": 0.74, "charge": -0.9, "hydrogen_bonds_accepted": 1, "angle_from_the_leaving_atom": 85}], "other_changing_bonds": [{"atoms": "O15–H41", "length_ang": 1.071, "bond_order": 0.58}]}, "the products' complex"], "barrier_at_25_C_kJ_per_mol": {"ωB97M-V": 33.9, "PBE0-D3(BJ)": 35.0, "r²SCAN-D4": 30.5, "LC-ωPBE-D3(BJ)": 35.3, "ωB97M-V in C-PCM": 28.0}}, "net_reaction": {"about": "That bond's reaction with the neutral reagent, between separate molecules in the continuum with no explicit water, each at 1 mol/L but for water, which is pure. Against eight measured equilibria, ωB97M-V's net reactions are 28 kJ/mol (109%) too favourable for the four in which HF replaces a borate's OH, and 6 (47%) off on average for the rest.", "smiles": "O + [SiH3]O[SiH]([SiH3])O[SiH3] >> O[Si]([SiH3])(O[SiH3])O[SiH3] + [H][H]", "free_energy_at_25_C_kJ_per_mol": {"ωB97M-V": -91.7, "PBE0-D3(BJ)": -83.7, "r²SCAN-D4": -97.6, "LC-ωPBE-D3(BJ)": -86.9, "CCSD(T)": -90.1, "ωB97M-V in C-PCM": -98.9}, "energy_without_thermal_terms_by_ωB97M-V_kJ_per_mol": -81.0}, "starts_in_the_search": 7482, "series": ["Si–H, with SiH₃ or OSiH₃ on the centre, in which what changes is the number of OSiH₃ groups on the centre", "Si(OSiH₃)₂(SiH₃)–H with each etchant"], "structures_ang": {"the separate cluster": ["Si -0.130 -2.521 0.706", "O -0.187 -1.541 -0.617", "Si -0.222 -0.019 -1.230", "Si -2.047 1.151 -0.322", "O 1.175 0.759 -0.861", "Si 2.127 1.476 0.278", "H 1.213 -2.439 1.330", "H -1.158 -2.097 1.688", "H -0.397 -3.907 0.261", "H -0.267 -0.149 -2.703", "H -3.322 0.463 -0.657", "H -2.097 2.537 -0.858", "H -1.918 1.218 1.158", "H 3.106 2.340 -0.419", "H 1.288 2.294 1.187", "H 2.836 0.436 1.060"], "the reactants' complex": ["Si -1.585 3.337 -1.365", "O -0.240 2.404 -1.483", "Si 0.404 0.946 -1.929", "Si 0.955 1.038 -4.203", "O -0.785 -0.151 -1.626", "Si -1.298 -1.691 -1.879", "H 1.541 0.763 -1.007", "O 3.228 -0.125 1.210", "C -2.158 0.567 1.514", "N -0.937 0.429 2.373", "C -0.216 -0.835 2.012", "C -1.344 0.380 3.815", "C -0.032 1.604 2.153", "O 2.734 -2.233 -0.262", "O 1.862 -1.383 -2.556", "O 1.195 -3.832 1.112", "H -1.556 4.052 -0.067", "H -2.808 2.501 -1.439", "H -1.603 4.327 -2.470", "H 2.423 1.175 -4.394", "H 0.486 -0.167 -4.934", "H 0.314 2.224 -4.843", "H -0.577 -2.644 -1.006", "H -2.741 -1.726 -1.538", "H -1.125 -2.083 -3.298", "H 2.557 0.519 0.942", "H -1.846 0.562 0.465", "H -2.657 1.511 1.765", "H -2.822 -0.282 1.715", "H -0.899 -1.679 2.158", "H 0.662 -0.935 2.660", "H 0.093 -0.772 0.964", "H -0.441 0.288 4.429", "H -1.880 1.306 4.056", "H -1.997 -0.489 3.962", "H -0.575 2.517 2.421", "H 0.257 1.632 1.097", "H 0.854 1.482 2.786", "H 3.042 -0.940 0.631", "H 3.571 -2.690 -0.425", "H 1.622 -2.155 -3.087", "H 2.201 -1.752 -1.667", "H 1.790 -3.214 0.564", "H 0.331 -3.786 0.677"], "saddle 1": ["Si -1.922 2.688 0.467", "O -1.150 1.324 0.950", "Si 0.359 0.644 1.160", "Si -0.047 -1.536 1.893", "O 1.026 0.726 -0.348", "Si 2.259 0.152 -1.271", "H 1.041 1.554 2.104", "O 3.617 2.198 4.452", "C -3.099 -1.464 -3.568", "N -2.214 -1.010 -2.447", "C -1.554 0.282 -2.821", "C -1.165 -2.048 -2.187", "C -3.037 -0.810 -1.210", "O 2.934 -0.318 4.182", "O 2.721 -0.383 1.763", "O 4.146 1.950 1.670", "H -1.562 3.032 -0.930", "H -1.559 3.827 1.349", "H -3.382 2.448 0.551", "H 0.688 -2.533 1.072", "H 0.349 -1.704 3.316", "H -1.496 -1.883 1.802", "H 2.445 -1.306 -1.080", "H 1.880 0.398 -2.684", "H 3.527 0.863 -0.992", "H 3.297 1.236 4.407", "H -2.482 -1.609 -4.462", "H -3.857 -0.692 -3.746", "H -3.576 -2.408 -3.275", "H -0.899 0.587 -1.999", "H -2.333 1.034 -2.990", "H -0.969 0.123 -3.735", "H -0.532 -1.703 -1.363", "H -1.661 -2.988 -1.918", "H -0.567 -2.176 -3.097", "H -2.380 -0.460 -0.407", "H -3.499 -1.766 -0.940", "H -3.806 -0.058 -1.423", "H 2.818 2.724 4.600", "H 2.080 -0.567 4.563", "H 3.061 -1.231 1.447", "H 2.808 -0.392 2.940", "H 4.022 2.171 2.618", "H 3.669 1.085 1.586"], "intermediate 1": ["Si 2.869 -0.238 2.372", "O 1.317 -0.715 2.546", "Si -0.156 -0.107 1.597", "Si -0.158 -2.230 0.580", "O -1.599 0.472 0.690", "Si -2.215 1.985 0.562", "H 0.667 1.023 1.068", "O 0.809 -2.597 4.455", "C 1.236 1.126 -4.279", "N 0.928 0.956 -2.822", "C 2.011 0.148 -2.173", "C -0.386 0.249 -2.670", "C 0.850 2.301 -2.165", "O -0.981 0.138 3.067", "O -3.746 -1.215 0.498", "O -3.275 -1.464 3.279", "H 3.351 -0.408 0.974", "H 3.729 -1.059 3.263", "H 3.056 1.195 2.733", "H -0.364 -3.291 1.610", "H 1.169 -2.511 -0.042", "H -1.176 -2.471 -0.483", "H -1.170 3.012 0.822", "H -2.747 2.188 -0.810", "H -3.328 2.202 1.524", "H 0.110 -3.151 4.078", "H 1.283 0.134 -4.742", "H 2.200 1.640 -4.373", "H 0.438 1.724 -4.735", "H 2.050 -0.835 -2.656", "H 1.776 0.041 -1.109", "H 2.963 0.677 -2.300", "H -1.158 0.839 -3.177", "H -0.301 -0.745 -3.125", "H -0.618 0.165 -1.602", "H 1.808 2.815 -2.308", "H 0.036 2.870 -2.630", "H 0.655 2.154 -1.096", "H 1.000 -1.932 3.748", "H -0.425 -0.071 3.833", "H -2.926 -0.663 0.479", "H -3.559 -1.969 -0.081", "H -2.479 -0.888 3.263", "H -3.544 -1.495 2.336"], "saddle 2": ["Si 2.369 -1.494 -2.610", "O 1.458 -2.134 -1.406", "Si 0.976 -1.786 0.152", "Si 1.710 -3.516 1.506", "O 1.711 -0.326 0.403", "Si 1.955 0.674 1.694", "H 0.477 -1.421 2.402", "O -0.658 -1.677 -0.080", "C -0.306 1.519 -1.854", "N -1.316 2.354 -1.124", "C -2.387 2.788 -2.078", "C -0.639 3.560 -0.547", "C -1.931 1.549 -0.019", "O -1.855 -1.867 -2.555", "O 0.855 -1.567 4.855", "O -1.906 -1.151 2.293", "H 2.417 -2.477 -3.719", "H 3.752 -1.223 -2.143", "H 1.782 -0.227 -3.114", "H 2.400 -4.614 0.749", "H 2.699 -3.018 2.497", "H 0.575 -4.156 2.220", "H 0.698 1.247 2.222", "H 2.739 0.034 2.774", "H 2.768 1.794 1.146", "H -1.236 -1.511 0.703", "H -0.814 0.643 -2.270", "H 0.134 2.126 -2.653", "H 0.464 1.202 -1.143", "H -3.115 3.398 -1.530", "H -1.923 3.374 -2.880", "H -2.869 1.893 -2.489", "H -0.201 4.140 -1.368", "H 0.143 3.224 0.143", "H -1.388 4.158 -0.013", "H -2.666 2.176 0.498", "H -1.139 1.241 0.671", "H -2.415 0.670 -0.457", "H -1.404 -1.784 -1.683", "H -1.232 -1.479 -3.187", "H 0.715 -1.508 3.860", "H 1.815 -1.645 4.956", "H -2.308 -1.936 2.695", "H -0.907 -1.246 2.485"], "intermediate 2": ["Si -0.385 2.243 1.168", "O -0.930 1.351 -0.098", "Si -1.955 0.325 -0.860", "Si -4.134 1.158 -0.669", "O -1.526 0.295 -2.442", "Si -0.985 1.129 -3.754", "H -1.346 -1.548 1.970", "O -1.796 -1.190 -0.300", "C 1.987 -1.114 0.302", "N 2.446 -0.852 -1.101", "C 1.605 -1.643 -2.057", "C 3.881 -1.260 -1.242", "C 2.312 0.610 -1.405", "O -0.811 0.675 4.936", "O 0.628 -1.287 3.496", "O -2.919 -0.035 3.214", "H -1.529 2.745 1.966", "H 0.383 3.390 0.627", "H 0.498 1.418 2.022", "H -5.120 0.250 -1.314", "H -4.507 1.300 0.767", "H -4.247 2.498 -1.307", "H -0.231 2.331 -3.323", "H -0.099 0.240 -4.540", "H -2.140 1.543 -4.587", "H -1.601 -1.343 0.723", "H 0.933 -0.830 0.384", "H 2.109 -2.182 0.515", "H 2.597 -0.514 0.987", "H 1.954 -1.440 -3.077", "H 1.715 -2.707 -1.818", "H 0.561 -1.333 -1.943", "H 3.961 -2.331 -1.022", "H 4.480 -0.678 -0.532", "H 4.201 -1.056 -2.271", "H 2.949 1.170 -0.711", "H 1.264 0.898 -1.271", "H 2.629 0.781 -2.441", "H -1.623 0.558 4.395", "H -0.202 0.014 4.540", "H 0.723 -2.138 3.951", "H -0.144 -1.424 2.867", "H -3.266 0.615 2.584", "H -2.322 -0.631 2.669"], "saddle 3": ["Si -0.597 3.119 -0.388", "O -0.872 1.642 -1.081", "Si -0.298 0.733 -2.347", "Si -1.807 0.972 -4.116", "O 1.135 1.409 -2.781", "Si 2.770 1.289 -2.906", "H -1.677 -2.017 -0.855", "O -0.074 -0.796 -1.889", "C 0.016 -0.127 1.910", "N 1.457 -0.542 1.916", "C 2.184 0.153 0.804", "C 2.079 -0.175 3.228", "C 1.547 -2.025 1.714", "O -3.143 0.003 -0.240", "O -3.442 -0.980 2.379", "O -1.915 -3.155 1.398", "H 0.809 3.222 0.067", "H -0.877 4.199 -1.365", "H -1.512 3.238 0.769", "H -1.316 0.273 -5.335", "H -2.010 2.407 -4.459", "H -3.129 0.393 -3.755", "H 3.171 -0.128 -3.083", "H 3.403 1.827 -1.677", "H 3.207 2.084 -4.077", "H -0.876 -1.398 -1.375", "H -0.420 -0.391 0.942", "H -0.033 0.956 2.073", "H -0.501 -0.656 2.718", "H 3.236 -0.155 0.829", "H 1.719 -0.144 -0.141", "H 2.096 1.235 0.951", "H 3.129 -0.489 3.216", "H 2.007 0.912 3.354", "H 1.534 -0.690 4.028", "H 1.083 -2.274 0.753", "H 1.013 -2.521 2.534", "H 2.605 -2.313 1.716", "H -2.486 0.711 -0.373", "H -2.638 -0.818 -0.486", "H -2.943 -1.800 2.173", "H -3.396 -0.492 1.528", "H -1.802 -2.739 0.497", "H -2.435 -3.955 1.231"], "the products' complex": ["Si -0.671 3.347 -0.437", "O -1.028 1.787 -0.796", "Si -0.778 0.551 -1.874", "Si -1.703 1.208 -3.930", "O 0.869 0.532 -2.086", "Si 2.199 -0.272 -2.602", "H -4.199 2.245 0.697", "O -1.358 -0.818 -1.332", "C 0.083 0.537 2.411", "N 1.386 -0.115 2.058", "C 2.200 0.820 1.216", "C 2.139 -0.441 3.312", "C 1.118 -1.375 1.292", "O -2.677 -1.196 0.898", "O -1.653 -3.816 0.910", "O -0.298 -3.211 -1.481", "H -0.990 3.585 0.990", "H 0.769 3.623 -0.668", "H -1.477 4.266 -1.280", "H -3.187 1.323 -3.858", "H -1.391 0.224 -5.005", "H -1.184 2.531 -4.384", "H 2.124 -0.511 -4.065", "H 2.328 -1.578 -1.909", "H 3.391 0.556 -2.301", "H -2.194 -0.994 0.035", "H -0.452 0.765 1.483", "H 0.294 1.457 2.969", "H -0.499 -0.160 3.025", "H 2.376 1.739 1.787", "H 3.150 0.331 0.971", "H 1.640 1.040 0.301", "H 3.085 -0.921 3.035", "H 2.327 0.491 3.857", "H 1.528 -1.121 3.917", "H 0.538 -1.124 0.398", "H 0.544 -2.056 1.931", "H 2.078 -1.826 1.014", "H -3.613 1.781 0.555", "H -3.617 -1.171 0.670", "H -1.124 -3.715 0.087", "H -2.074 -2.932 1.005", "H 0.658 -3.120 -1.352", "H -0.655 -2.268 -1.462"], "saddle 4": ["Si 2.021 0.188 1.293", "O 0.750 -0.510 0.507", "Si -0.760 -1.057 0.889", "Si -2.155 0.474 1.927", "O -1.412 -1.358 -0.613", "Si -1.141 -2.195 -1.997", "H 0.027 -0.379 3.027", "O 2.791 -3.602 3.064", "C -1.738 1.844 -2.164", "N -0.363 2.442 -2.195", "C -0.085 3.123 -0.889", "C 0.649 1.359 -2.419", "C -0.280 3.442 -3.308", "O -0.722 -2.587 1.526", "O 0.492 -2.441 3.955", "O 1.515 -4.125 0.602", "H 1.666 1.482 1.918", "H 2.652 -0.716 2.280", "H 3.018 0.463 0.222", "H -2.699 -0.077 3.196", "H -3.347 0.844 1.092", "H -1.438 1.746 2.199", "H 0.291 -2.136 -2.384", "H -1.533 -3.617 -1.829", "H -1.961 -1.589 -3.074", "H 3.428 -2.881 2.952", "H -1.933 1.370 -3.133", "H -1.774 1.095 -1.366", "H -2.462 2.645 -1.974", "H 0.929 3.539 -0.922", "H -0.166 2.383 -0.086", "H -0.823 3.920 -0.747", "H 1.644 1.817 -2.463", "H 0.417 0.856 -3.365", "H 0.593 0.654 -1.583", "H 0.726 3.877 -3.310", "H -0.476 2.925 -4.254", "H -1.033 4.220 -3.134", "H 1.996 -3.171 3.468", "H -0.384 -2.675 2.450", "H 0.316 -1.438 3.621", "H 0.040 -2.524 4.809", "H 2.042 -3.982 1.419", "H 0.682 -3.650 0.794"]}, "run_times": ["search by a learned potential (OrbMol-v2) plus a model of solvation (44 atoms): 1,491 s on 32 vCPUs (Intel Xeon).", "convergence of saddles, with the descents to their ends, by B3LYP-D4 in C-PCM water, in PySCF, 4 runs (44 atoms): 1,621 to 2,544 s each on 16 vCPUs (AMD EPYC).", "relaxation of the lowest candidates by B3LYP-D4 in C-PCM water, in PySCF, 5 runs (44 atoms): 137 to 2,190 s each on 16 vCPUs (AMD EPYC).", "vibrations by B3LYP-D4 in C-PCM water, in PySCF, 16 runs (44 atoms): 1,043 to 1,925 s each on 32 vCPUs (AMD EPYC, Intel Xeon).", "search by a learned potential (OrbMol-v2) plus a model of solvation, 3 runs (16 to 28 atoms): 148 to 2,044 s each on 16 vCPUs (AMD EPYC).", "relaxation of the lowest candidates by B3LYP-D4 in C-PCM water, in PySCF, 3 runs (2 to 16 atoms): 12 to 212 s each on 4 vCPUs (AMD EPYC).", "vibrations by B3LYP-D4 in C-PCM water, in PySCF, 3 runs (16 to 28 atoms): 169 to 659 s each on 16 vCPUs (AMD EPYC).", "relaxation of the lowest candidates by B3LYP-D4 in C-PCM water, in PySCF, 2 runs (17 to 28 atoms): 199 to 419 s each on 8 vCPUs (AMD EPYC).", "search by a learned potential (OrbMol-v2) plus a model of solvation, 2 runs (2 to 3 atoms): 10 to 13 s each on 4 vCPUs (AMD EPYC).", "vibrations by B3LYP-D4 in C-PCM water, in PySCF, 2 runs (2 to 3 atoms): 4 to 7 s each on 4 vCPUs (AMD EPYC).", "def2-TZVPD single points in PySCF, in four functionals in SMD water, and in ωB97M-V also in C-PCM and a vacuum, 8 runs (44 atoms): 1,827 to 2,613 s each on 8 vCPUs (AMD EPYC, Intel Xeon).", "def2-TZVPD single points in PySCF, in four functionals in SMD water, and in ωB97M-V also in C-PCM and a vacuum, 5 runs (2 to 28 atoms): 5 to 758 s each on 4 vCPUs (AMD EPYC)."]}